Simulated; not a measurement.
{"formula": "GdPt2", "space_group": "Fd-3m", "property": "relaxed structure and formation energy", "method": {"name": "r²SCAN", "program": "our DFT code", "known_error": "On alloys and other crystals with few anions or none in our tests, it missed measured formation enthalpies by 0.05 eV per atom and volumes by 1.5% on average. Its competing phases and elements may have used one too. Put on one zero, their energies agreed within 0.13 meV per atom in nine of ten, but about one magnetic run in fifty ended in another state."}, "notes": ["A learned potential took the relaxation's first steps, and DFT finished it. No distortion of lower symmetry was looked for, except any that an order of spins or orbitals brings, so the crystal may be unstable against one.", "The values with spin–orbit coupling rest on a further run, with no atom moved and the spins started along c. All the others leave it out. In our tests on six compounds, our DFT code and VASP differed by 0.01 eV per atom on average in the coupling's effect on the formation energy.", "The hull is built from a list of measured and predicted phases of these elements, in the same method. Most of those were relaxed by a learned potential and then loosely by DFT, which in a few left the potential's cell as it was.", "In our tests the cohesive energies of 22 transition metals missed by 0.4 eV per atom on average, and a compound carries its elements' errors in proportion.", "The states at the Fermi level are averaged over about 0.1 eV.", "The formation energy is relative to ferromagnetic hcp Gd and fcc Pt.", "A real form can lie above another if it is made at high pressure or temperature. DFT can also misrank two forms, as r²SCAN puts rutile above anatase, and hcp Co above bcc.", "r²SCAN can choose the wrong magnetic order in a metal."], "caution": "Some of these results are doubtful; see the notes after them.", "structure": {"origin_choice": 2, "cell": {"a": 7.676}, "sites": [["Gd", "8a", 0.125, 0.125, 0.125], ["Pt", "16d", 0.5, 0.5, 0.5]], "relaxed_in": "r²SCAN", "before_relaxation": {"source": "a measured one from the Crystallography Open Database", "space_group": "Fd-3m", "origin_choice": 2, "cell": {"a": 7.634}, "sites": [["Gd", "8a", 0.125, 0.125, 0.125], ["Pt", "16d", 0.5, 0.5, 0.5]]}}, "values": {"formation_energy_eV_per_atom": -1.144, "energy_above_hull_meV_per_atom": 17, "cohesive_energy_eV_per_atom": 6.27, "band_gap_eV": 0.0, "states_at_fermi_level_per_eV_per_atom": 0.48, "unenhanced_sommerfeld_coefficient_mJ_per_K2_per_mol_of_atoms": 1.13, "density_g_per_cm3": 16.08, "volume_Å3_per_atom": 18.85, "magnetic_order": "ferromagnetic", "kind_of_order_is_decided_in_this_method": false, "net_moment_μB_per_formula_unit": 7.14, "formation_energy_with_spin_orbit_eV_per_atom": -1.13, "band_gap_with_spin_orbit_eV": 0.0, "states_at_fermi_level_with_spin_orbit_per_eV_per_atom": 0.43, "dimensions_of_bonding": 3, "is_polar": false, "nearest_neighbours_Å": {"Pt–Pt": 2.71, "Gd–Pt": 3.18}, "neighbours": {"Gd": "12 Pt at 3.18 Å and 4 Gd at 3.32 Å", "Pt": "6 Pt at 2.71 Å and 6 Gd at 3.18 Å [icosahedron]"}, "lowest_mixture_of_other_formulas": [{"formula": "Gd7Pt16", "space_group": "I-42m", "share_of_atoms": 0.59, "formation_energy_eV_per_atom": -1.112, "structure_is_from": "our own calculations"}, {"formula": "Gd3Pt5", "space_group": "P-62m", "share_of_atoms": 0.41, "formation_energy_eV_per_atom": -1.206, "structure_is_by_analogy": true}], "energy_above_that_mixture_meV_per_atom": 6}, "measured": ["Measured at an unlisted temperature: a = 7.634 Å (Journal of Physics F 6, 1125, 1976; COD 1522996). The relaxed volume is 1.7% larger.", "The measured enthalpy of formation is −1.036 ± 0.027 eV per atom, by direct synthesis calorimetry, taken here to be of the form with space group Fd-3m (Guo and Kleppa, Journal of Alloys and Compounds, 1995).", "The measured net moment is about 7 μB per formula unit, by magnetic measurements (Tari et al., Journal of the Less-Common Metals, 1981).", "A measured enthalpy of formation is usually for about 298 K, and from the elements in their standard states. It includes zero-point motion and the heat that the compound and its elements take up from 0 K, which a calculated formation energy leaves out.", "A measured moment includes the orbital part, which a calculation without spin–orbit coupling leaves out.", "Measured: formation enthalpy -299.9 kJ/mol, or -1.036 eV/atom (powder, direct synthesis calorimetry).", "Measured: formation enthalpy -299.9 kJ/mol (powder, direct synthesis calorimetry).", "Measured: net moment 2.33 μB/atom (roughly, by magnetic measurements).", "Measured: saturation moment per atom 2.26 μB.", "Measured: volume 18.54 Å³/atom (diffraction)."], "notes_on_the_results": {"notes": ["The crystal lies 17 meV per atom above another structure of this formula, one from our own calculations in space group Cmcm. That structure has a formation energy of −1.161 eV per atom and 19.6 Å³ per atom, and is listed with 6 atoms in its primitive cell. On its own mesh of k-points, that structure's gap is zero in r²SCAN.", "The relaxed crystal is itself among the listed phases, one from the Materials Project, and the Materials Project or the COD lists a sample in its space group.", "The magnetic order is undecided, since the lowest states are too close to rank with confidence."]}, "run_times": {"relaxation_and_ground_state": ["Our DFT code, r²SCAN single point, 6 runs (6 atoms, spin-polarised): from 6 s (8×8×8 k-mesh, light settings) to 16 s (9×9×9 k-mesh) on 4 vCPUs, summing to 68 s.", "Our DFT code, r²SCAN single point, 4 runs (12 atoms, spin-polarised): from 7 s (256 k-points, light settings) to 13 s (216 k-points, light settings) on 16 vCPUs, summing to 41 s.", "Our DFT code, r²SCAN relaxation (6 atoms, 7×7×7 k-mesh, spin-polarised, 4 steps): 9 s on 4 vCPUs (AMD EPYC).", "Our DFT code, r²SCAN single point with band energies (6 atoms, 1,024 k-points, bands at 72 k-points, spin-polarised): 29 s on 4 vCPUs (Intel Xeon).", "Our DFT code, r²SCAN single point with density of states (6 atoms, 6×6×6 k-mesh, 12×12×12 k-mesh for the density of states, spin-polarised): 18 s on 4 vCPUs (Intel Xeon).", "Our DFT code, r²SCAN+SOC single point with density of states (6 atoms, 6×6×6 k-mesh, 12×12×12 k-mesh for the density of states): 60 s on 16 vCPUs (AMD EPYC).", "Together these used 35 vCPU-minutes."]}}